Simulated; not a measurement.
{"formula": "UO2(H2AsO4)2·H2O", "space_group": "C2/c", "property": "Bader charges", "method": {"name": "r²SCAN+rVV10, with Bader's analysis of the density", "program": "our DFT code", "known_error": "In our tests on over 100 crystals, our DFT code's and VASP's mean charges of an element differed by 0.01 e in the median, and by about 0.3 e at most, in perchlorates, where our DFT code's match a calculation with all the electrons."}, "notes": ["Sites are numbered by element in the order of the structure's list, and are given only where an element's atoms differ by 0.05 e or more.", "A Bader charge is not an oxidation state: in a salt it's usually smaller, and in an alloy it also counts how the atoms share the space.", "Our own script averages the atoms' charges, and gives any maximum of the density on a bond between two like atoms of a non-metal or metalloid to those atoms.", "The values leave out spin–orbit coupling.", "The remaining notes are on the crystal's structure and ground state.", "Where empty 5f levels set the gap, that in r²SCAN+rVV10 can be far narrower than a hybrid functional's, and we haven't tested it against measurement.", "With spin–orbit coupling a gap in r²SCAN+rVV10 is usually too narrow, so it needn't be nearer the real one than the gap without."], "values": {"mean_charges_e": {"U": 3.12, "H": 0.65, "As": 2.86, "O": -1.16}, "charges_of_unlike_sites_e": {"O1": -1.23, "O2": -0.92, "O3": -1.22, "O4": -1.22, "O5": -1.21, "O6": -1.2}, "mean_basin_volumes_Å3": {"U": 14.4, "H": 1.5, "As": 7.6, "O": 15.4}}, "structure": {"cell": {"a": 13.091, "b": 8.765, "c": 8.896, "beta": 125.12}, "sites": [["U", "4e", 0, 0.1519, 0.25], ["H", "8f", 0.028, 0.1883, 0.6917], ["H", "8f", 0.0986, 0.399, 0.0815], ["H", "8f", 0.2432, 0.1081, 0.2207], ["As", "8f", 0.1861, 0.4935, 0.94], ["O", "4e", 0, 0.8758, 0.25], ["O", "8f", 0.0541, 0.1546, 0.4853], ["O", "8f", 0.0726, 0.4122, 0.9526], ["O", "8f", 0.1243, 0.364, 0.2859], ["O", "8f", 0.1998, 0.0536, 0.3488], ["O", "8f", 0.2297, 0.3515, 0.8566]], "relaxed_in": "r²SCAN+rVV10", "starting_structure": "a calculated one from the Materials Project"}, "ground_state": {"method": "r²SCAN+rVV10", "program": "our DFT code", "energy_above_hull_meV_per_atom": 0, "magnetic_order": "none"}, "run_times": {"this_property": ["Our DFT code, r²SCAN+rVV10 single point with Bader charges (40 atoms, 100 k-points): 29 s on 16 vCPUs (AMD EPYC)."]}}